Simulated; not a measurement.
{"formula": "CuZn2Ga8", "space_group": "P4/mmm", "property": "orbital make-up of the electronic states", "method": {"name": "r²SCAN, with Löwdin's projections of the states", "program": "our DFT code", "known_error": "In our tests on 61 crystals, our DFT code and VASP agreed within 0.05 eV on a centre and 1 point on a share nine times in ten, but another choice of orbitals often changes a share by 10 to 60% of itself, and typically moves a centre by 0.1 eV, or by 0.3 for an early metal's d and 0.7 for a metal's p."}, "notes": ["Our DFT code projects the states on free atoms' orbitals, made orthogonal by Löwdin's method, and our own script averages over energy, so counts and shares are approximate.", "A shell's centre is the mean energy of the middle 80% of its filled states, over all its element's atoms, and its marks are the means around their 10% and 90% points. Its count includes its share of the bonds, so a formally empty shell has one too.", "In our tests against measurement (in arXiv:1505.05245 and arXiv:2007.11150), r²SCAN put the d states of Zn and Cd 1.6 to 3.2 eV too high.", "Energies are from the Fermi level, and states are counted down to −12 eV, or −17 for Zn 3d, Ga 4s and Ga 4p. A shell may have gaps between its marks, so its centre is a mean and needn't be a level. Weight in a distant band can pull a mark far out, and the centre too.", "Densities of states are of both spins, and are converged to about 5%, except beside narrow peaks and in dips. Those at the Fermi level are averaged over about 0.1 eV, so beside a steep edge they take in its tail.", "The rest of the states lies in shells that aren't named, such as most elements' outer s, or in no orbital, as between the atoms. Most metals' empty p shells aren't projected on, so their neighbours' counts and shares take in part of that weight."], "values": {"filled_shells": {"Cu 3d": {"electrons_per_atom": 9.7, "centre_eV": -3.93, "lower_mark_eV": -4.9, "upper_mark_eV": -2.8}, "Zn 3d": {"electrons_per_atom": 10.0, "centre_eV": -7.79, "lower_mark_eV": -8.1, "upper_mark_eV": -7.4}, "Ga 4s": {"electrons_per_atom": 1.2, "centre_eV": -5.84, "lower_mark_eV": -10.3, "upper_mark_eV": -1.2}, "Ga 4p": {"electrons_per_atom": 2.1, "centre_eV": -4.37, "lower_mark_eV": -9.2, "upper_mark_eV": -0.8}}, "states_at_the_fermi_level_per_eV_per_atom": 0.34, "mean_states_per_eV_per_atom_in_ranges_from_the_fermi_level": {"−1.5 to 0 eV": 0.32, "−0.3 to 0 eV": 0.35, "0 to 0.3 eV": 0.33, "0 to 1.5 eV": 0.35}, "shares_at_the_fermi_level_percent": {"Ga 4p": 58, "Ga 4s": 26, "Cu 3d": 3, "Zn 3d": 1, "the rest": 13}, "states_at_the_fermi_level_per_eV_per_atom_of_its_element": {"Cu 3d": 0.13, "Zn 3d": 0.011, "Ga 4s": 0.12, "Ga 4p": 0.27}}, "structure": {"cell": {"a": 3.999, "c": 11.465}, "sites": [["Cu", "1a", 0, 0, 0], ["Zn", "2g", 0, 0, 0.3244], ["Ga", "2e", 0, 0.5, 0.5], ["Ga", "2h", 0.5, 0.5, 0.3081], ["Ga", "4i", 0, 0.5, 0.1342]], "relaxed_in": "r²SCAN", "starting_structure": "a calculated one from the Alexandria database"}, "ground_state": {"method": "r²SCAN", "program": "our DFT code", "energy_above_hull_meV_per_atom": 123, "magnetic_order": "none"}, "notes_on_the_results": {"notes": ["Within 1.5 eV of the Fermi level the density of states, per eV and atom and averaged over about 0.1 eV, is highest (0.39) at +0.95 eV. Within 1.5 eV of the Fermi level it is lowest (0.27) at −0.60 eV."]}, "run_times": {"this_property": ["Our DFT code, r²SCAN single point with density of states (11 atoms, 243 k-points, 1,734-point k-mesh for the density of states): 21 s on 16 vCPUs (AMD EPYC)."]}}